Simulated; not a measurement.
{"formula": "C6H6MnN4S2", "space_group": "P2_1/c", "property": "Bader charges", "method": {"name": "r²SCAN+rVV10, with Bader's analysis of the density", "program": "our DFT code", "known_error": "In our tests on over 100 crystals, our DFT code's and VASP's mean charges of an element differed by 0.01 e in the median, and by about 0.3 e at most, in perchlorates, where our DFT code's match a calculation with all the electrons."}, "notes": ["Sites are numbered by element in the order of the structure's list, and are given only where an element's atoms differ by 0.05 e or more.", "A Bader charge is not an oxidation state: in a salt it's usually smaller, and in an alloy it also counts how the atoms share the space.", "Our own script averages the atoms' charges, and gives any maximum of the density on a bond between two like atoms of a non-metal or metalloid to those atoms.", "The remaining notes are on the crystal's structure and ground state.", "Without a U, the gap in r²SCAN+rVV10 of a compound with moments on an open d shell can be several times too narrow.", "r²SCAN+rVV10 can choose the wrong magnetic order, or give one to a crystal that really has none."], "values": {"mean_charges_e": {"Mn": 1.56, "C": 0.51, "N": -1.44, "H": 0.12, "S": 0.22}, "charges_of_unlike_sites_e": {"C1": 0.54, "C2": 0.99, "C3": 0.05, "C4": 0.45, "C5": 0.99, "C6": 0.06, "N1": -1.39, "N2": -1.45, "N3": -1.52, "N4": -1.4, "S1": 0.15, "S2": 0.29}, "mean_basin_volumes_Å3": {"Mn": 10.3, "C": 10.3, "N": 18.8, "H": 6.2, "S": 30.6}}, "structure": {"cell": {"a": 8.885, "b": 8.873, "c": 13.722, "beta": 113.6}, "sites": [["Mn", "4e", 0.0146, 0.0496, 0.3884], ["C", "4e", 0.1383, 0.7203, 0.3463], ["C", "4e", 0.1416, 0.6068, 0.609], ["C", "4e", 0.2069, 0.0424, 0.1117], ["C", "4e", 0.3069, 0.0928, 0.6041], ["C", "4e", 0.3512, 0.2952, 0.8887], ["C", "4e", 0.4828, 0.7461, 0.5849], ["N", "4e", 0.0908, 0.727, 0.6056], ["N", "4e", 0.1072, 0.6577, 0.8657], ["N", "4e", 0.167, 0.0543, 0.5638], ["N", "4e", 0.2168, 0.1678, 0.3652], ["H", "4e", 0.1311, 0.1248, 0.1304], ["H", "4e", 0.2082, 0.0693, 0.0343], ["H", "4e", 0.332, 0.0472, 0.1727], ["H", "4e", 0.3968, 0.6694, 0.0358], ["H", "4e", 0.4615, 0.6405, 0.5403], ["H", "4e", 0.4649, 0.729, 0.6584], ["S", "4e", 0.1795, 0.5498, 0.3211], ["S", "4e", 0.4944, 0.1465, 0.6519]], "relaxed_in": "r²SCAN+rVV10", "starting_structure": "a measured one from the Crystallography Open Database"}, "ground_state": {"method": "r²SCAN+rVV10", "program": "our DFT code", "energy_above_hull_meV_per_atom": 245, "magnetic_order": "antiferromagnetic"}, "notes_on_the_results": {"notes": ["The remaining notes are on the crystal's structure and ground state.", "Its volume ends 5% smaller than in the measured structure from which it began. The calculation leaves out thermal and zero-point expansion."]}, "run_times": {"this_property": ["Our DFT code, r²SCAN+rVV10 single point with Bader charges (76 atoms, 48 k-points, spin-polarised): 3.6 min on 16 vCPUs (AMD EPYC)."]}}